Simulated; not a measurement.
{"formula": "Sc4FeCu3", "space_group": "P4/mmm", "property": "altermagnetism and spin splitting", "method": {"name": "r²SCAN", "program": "dft", "known_error": "Its classing of a given order agreed with a second analysis for all 137 antiferromagnets in our tests, so it is as sure as the calculated order and structure."}, "notes": ["The remaining notes are on the crystal's structure and ground state.", "r²SCAN puts the magnetic metals Cr, Fe and Co too low in energy beside many of their compounds, so one that has been made can seem unstable, most of all where that element is among its competing phases.", "r²SCAN can give a metal moments that are too large, or that the real one lacks, and can choose the wrong order."], "structure": {"cell": {"a": 3.218, "c": 13.007}, "sites": [["Sc", "2g", 0, 0, 0.121], ["Sc", "2g", 0, 0, 0.3752], ["Fe", "1c", 0.5, 0.5, 0], ["Cu", "1d", 0.5, 0.5, 0.5], ["Cu", "2h", 0.5, 0.5, 0.2498]], "relaxed_in": "r²SCAN", "starting_structure": "a calculated one from the Alexandria database"}, "values": {"is_altermagnet": false, "largest_spin_moment_within_a_sphere_μB": 2.34}, "ground_state": {"method": "r²SCAN", "program": "dft", "energy_above_hull_meV_per_atom": 60, "magnetic_order": "antiferromagnetic"}, "notes_on_the_results": {"notes": ["In the calculated order, spins are parallel out to 12.87 Å, and opposed in all of the Fe–Fe pairs at 13.01 Å and in none at 13.27 Å. The real crystal's pattern can be another.", "It isn't an altermagnet, since a translation takes one spin's atoms to the other's, which makes the two spins' bands the same at every k-point. None of the orders that were searched is one."]}}